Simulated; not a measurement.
{"formula": "BaGa2O4", "space_group": "C2", "property": "orbital make-up of the electronic states", "method": {"name": "r²SCAN, with Löwdin's projections of the states", "program": "our DFT code", "known_error": "In our tests on 61 crystals, our DFT code and VASP agreed within 0.05 eV on a centre and 1 point on a share nine times in ten, but another choice of orbitals often changes a share by 10 to 60% of itself, and typically moves a centre by 0.1 eV, or by 0.3 for an early metal's d and 0.7 for a metal's p."}, "notes": ["Our DFT code projects the states on free atoms' orbitals, made orthogonal by Löwdin's method, and our own script averages over energy, so counts and shares are approximate.", "A shell's centre is the mean energy of the middle 80% of its filled states, over all its element's atoms, and its marks are the means around their 10% and 90% points. Its count includes its share of the bonds, so a formally empty shell has one too.", "What a shell has below the lowest energy that is counted, as in the 2s bands of N, O and F, is left out, so its count can be short.", "Energies are from the valence-band top, and states are counted down to −12 eV, or −17 for Ba 5p and Ga 4s. A shell may have gaps between its marks, so its centre is a mean and needn't be a level. Weight in a distant band can pull a mark far out, and the centre too.", "The shares of the highest filled and the lowest empty state are means over any states that are degenerate with them. Those within 0.3 eV can differ, since a flatter band nearby can outweigh that state.", "The empty d shell of Ba is projected on for the shares, and not for the counts.", "The d shell of Ba is wide enough to take in part of the neighbours' states, so its weight in the filled states can be too high.", "These states are calculated without spin–orbit coupling, which would split Ba 5p.", "The remaining notes are on the crystal's structure and ground state.", "The gap in r²SCAN is typically 20 to 30% too narrow, by our tests."], "caution": "Some of these results are doubtful; see the notes after them.", "values": {"filled_shells": {"Ba 5p": {"electrons_per_atom": 5.9, "centre_eV": -10.18, "lower_mark_eV": -10.4, "upper_mark_eV": -9.5}, "Ga 4s": {"electrons_per_atom": 0.5, "centre_eV": -4.78, "lower_mark_eV": -6.3, "upper_mark_eV": -3.0}, "Ga 4p": {"electrons_per_atom": 0.8, "centre_eV": -2.61, "lower_mark_eV": -6.5, "upper_mark_eV": -1.2}, "O 2p": {"electrons_per_atom": 5.1, "centre_eV": -1.43, "lower_mark_eV": -4.2, "upper_mark_eV": -0.2}}, "shares_within_0.3_eV_of_the_valence_band_top_percent": {"O 2p": 94, "Ba 5d": 2, "the rest": 4}, "shares_within_0.3_eV_of_the_conduction_band_bottom_percent": {"Ga 4s": 19, "O 2p": 9, "Ga 4p": 3, "Ba 5d": 1, "the rest": 68}, "shares_of_the_highest_filled_state_percent": {"O 2p": 93, "Ba 5d": 2, "the rest": 5}, "shares_of_the_lowest_empty_state_percent": {"Ga 4s": 18, "O 2p": 7, "Ga 4p": 2, "Ba 5d": 1, "the rest": 73}}, "structure": {"cell": {"a": 5.501, "b": 10.366, "c": 8.57, "beta": 95.6}, "sites": [["Ba", "2a", 0, 0, 0], ["Ba", "2b", 0, 0.0782, 0.5], ["Ga", "4c", -0.0052, 0.7412, 0.3113], ["Ga", "4c", 0.0647, 0.319, 0.1838], ["O", "2a", 0, 0.4062, 0], ["O", "2b", 0, 0.6568, 0.5], ["O", "4c", 0.166, 0.9026, 0.7097], ["O", "4c", 0.1878, 0.2616, 0.7172], ["O", "4c", 0.2499, 0.6655, 0.8245]], "relaxed_in": "r²SCAN", "starting_structure": "a calculated one from the Alexandria database"}, "ground_state": {"method": "r²SCAN", "program": "our DFT code", "energy_above_hull_meV_per_atom": 129, "magnetic_order": "none"}, "notes_on_the_results": {"notes": ["The highest energy at which Ba 5p holds most of the states is −9.89 eV, and the next band begins 3.90 eV above that.", "The rest of the states lies in shells that aren't named, such as most elements' outer s, or in no orbital, as between the atoms. At the conduction-band bottom it is so large that the named shells are a poor description. Most metals' empty p shells aren't projected on, so their neighbours' counts and shares take in part of that weight.", "The remaining notes are on the crystal's structure and ground state.", "The crystal lies 129 meV per atom above another structure of this formula, one built by analogy with a form of BaFe₂O₄, in space group Cmc2_1."]}, "run_times": {"this_property": ["Our DFT code, r²SCAN single point with density of states, 2 runs (14 atoms, 75 k-points, 1,008-point k-mesh for the density of states): 52 to 60 s each on 16 vCPUs (AMD EPYC).", "Of these, the runs added for the analysis of the shells (methods run: r²SCAN) used 14 vCPU-minutes.", "Of these, the runs added for the analysis of the band edges (methods run: r²SCAN) used 16 vCPU-minutes.", "A calculation may also rest on runs that weren't added for it."]}}